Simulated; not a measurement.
{"formula": "NiCu6Ga", "space_group": "I4/mmm", "property": "plasma frequency and Fermi velocity", "method": {"name": "r²SCAN", "program": "The DFT code and BoltzTraP2 26.3.1", "known_error": "In our tests on 28 metals, its plasma frequencies missed the measured ones by 13% in the median and were mostly too high, most of all in the magnets Fe and FeSn, at 1.7 and 2.6 times the measured."}, "notes": ["BoltzTraP2 interpolated the bands from 1380 irreducible k-points. The sums over the Fermi surface are at 300 K, without spin–orbit coupling. The plasma frequency is Drude's, unscreened. All electrons are taken to have one mean free path λ, which isn't calculated. Correlations that make electrons heavier are left out."], "structure": {"cell": {"a": 3.535, "c": 14.836}, "sites": [["Ni", "2a", 0, 0, 0], ["Cu", "4e", 0, 0, 0.2477], ["Cu", "8g", 0, 0.5, 0.1266], ["Ga", "2b", 0, 0, 0.5]], "relaxed_in": "r²SCAN", "starting_structure": "a calculated one from the Alexandria database"}, "values": {"plasma_frequency_eV": 6.98, "rms_fermi_velocity_1e5_m_per_s": 7.84, "resistivity_times_mean_free_path_1e-16_ohm_m2": 8.3, "lowest_plasma_frequency_eV": 6.09, "highest_plasma_frequency_eV": 7.38, "resistivity_times_mean_free_path_along_best_axis_1e-16_ohm_m2": 7.64, "resistivity_times_mean_free_path_along_worst_axis_1e-16_ohm_m2": 10.0}, "ground_state": {"method": "r²SCAN", "program": "dft", "energy_above_hull_meV_per_atom": 22, "magnetic_order": "none"}, "notes_on_the_results": {"notes": ["The plasma frequency is 7.38 eV in the ab plane and 6.09 along c, with a root mean square of 6.98. On their own k-mesh, these sums have 0.35 states per eV and atom at the Fermi level.", "The resistivity times λ is 7.64 × 10⁻¹⁶ Ω m² in the ab plane and 10.0 along c, with a harmonic mean of 8.30."]}, "run_times": {"this_property": ["r²SCAN single point with band energies, 2 runs (8 atoms, 512 k-points): 15 s (bands at 87 k-points) and 26 s (bands at 212 k-points) on 4 vCPUs (AMD EPYC).", "r²SCAN single point with band energies, 6 runs (8 atoms, 512 k-points): from 9 s (bands at 320 k-points) to 18 s (bands at 690 k-points) on 16 vCPUs, summing to 83 s.", "BoltzTraP2, band interpolation and Boltzmann transport, 4 runs (8 atoms, 6 bands): from 14 s (212 irreducible k-points) to 18 s (1,380 irreducible k-points) on 4 vCPUs (AMD EPYC), summing to 63 s.", "Together these used 29 vCPU-minutes."]}}